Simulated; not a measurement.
{"formula": "Ta2NiS5", "space_group": "Cmcm", "property": "relaxed structure and ground state", "method": {"name": "RPBE", "program": "dft", "in_general": "The crystal is relaxed with density functional theory in a plane-wave PAW code, using RPBE, a GGA functional, with spin. DFT starts from a learned potential's guess (PET-MAD or PET-OMat) where that lies near the starting structure, and from the starting structure too where the guess goes far. A few collinear magnetic orders are tried wherever a moment survives, and the relaxation keeps the starting symmetry unless such an order lowers it. All this is at 0 K, for perfectly ordered crystals, without zero-point energy, spin–orbit coupling, a Hubbard U or long-range dispersion forces."}, "caution": "Some of these results are doubtful; see the notes after them.", "values": {"volume_Å3_per_atom": 26.2, "density_g_per_cm3": 4.6, "formation_energy_eV_per_atom": -0.897, "band_gap_eV": 0.0, "magnetic_order": "none"}, "structure": {"cell": {"a": 3.463, "b": 15.795, "c": 15.328}, "sites": [["Ni", "4c", 0, 0.2073, 0.25], ["Ta", "8f", 0, 0.2737, 0.6086], ["S", "4c", 0, 0.8009, 0.25], ["S", "8f", 0, 0.1195, 0.1349], ["S", "8f", 0, 0.3277, 0.0506]], "relaxed_in": "RPBE", "starting_structure": "a calculated one from the Materials Project", "before_relaxation": {"space_group": "Cmcm", "cell": {"a": 3.43, "b": 12.67, "c": 15.162}, "sites": [["Ni", "4c", 0, 0.1992, 0.25], ["Ta", "8f", 0, 0.2782, 0.609], ["S", "4c", 0, 0.8138, 0.25], ["S", "8f", 0, 0.0904, 0.1361], ["S", "8f", 0, 0.3467, 0.0501]]}}, "notes_on_the_results": {"notes": ["Relaxed Ta₂NiS₅: space group Cmcm, 16 atoms in the primitive cell, 26.20 Å³ per atom, 4.60 g/cm³", "Neighbours: Ni has 4 S (2 at 2.24 and 2 at 2.28 Å) and 4 Ta at 2.79 Å [NiS₄ tetrahedron, angles 99 to 114°]. Ta has 6 S at 2.45 to 2.59 Å and 2 Ni at 2.79 Å [TaS₆ octahedron, angles 83 to 101°]. S1 has 2 Ni at 2.28 Å and 2 Ta at 2.47 Å. S2 has 1 Ni at 2.24 Å and 2 Ta at 2.45 Å. S3 has 3 Ta (2 at 2.52 and 1 at 2.59 Å). The shortest Ni–Ni distance is 3.46 Å and Ta–Ta 3.46 Å.", "The strongest bonds, judged by their lengths, form layers, and the shortest contact between those is S–S at 5.09 Å.", "DFT ends in this structure from a learned potential's guess, which lay near the starting structure.", "Formation energy: −0.897 eV per atom, from ferromagnetic fcc Ni (space group Fm-3m), bcc Ta (space group Im-3m) and orthorhombic S₈ (space group Fddd).", "Magnetism: no moments. No lower state came from starting with parallel or opposed spins.", "Band gap (RPBE): none, as the valence and conduction bands overlap, by at least 0.03 eV. The density of states at the Fermi level, averaged over about 0.1 eV, is 0.17 per eV per atom."], "on_the_method": {"caveats": ["Its layers, chains or molecules are all but unbound in this functional, so its volume probably depends on where the relaxation stopped."]}}, "run_times": {"this_calculation": ["RPBE single point, 7 runs (16 atoms): from 11 s (40 k-points, spin-polarised) to 32 s (80 k-points, spin-polarised, light settings) on 4 vCPUs (AMD EPYC), summing to 2.0 min.", "RPBE single point, 3 runs (32 atoms, spin-polarised, light settings): from 12 s (40 k-points) to 27 s (48 k-points) on 16 vCPUs, summing to 62 s.", "RPBE relaxation, 3 runs (16 atoms): from 11 s (324 k-points, 2 steps) to 28 s (225 k-points, 11 steps) on 16 vCPUs, summing to 55 s.", "RPBE single point with band energies, 2 runs (16 atoms, 160 k-points): 11 s (bands at 126 k-points) and 12 s (bands at 28 k-points) on 16 vCPUs.", "RPBE single point with band energies (16 atoms, 160 k-points, bands at 14 k-points): 15 s on 4 vCPUs (AMD EPYC).", "Together these used 46 vCPU-minutes."]}}